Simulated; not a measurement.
{"formula": "CsCd2InBr8", "space_group": "P-1", "property": "Bader charges", "method": {"name": "r²SCAN+rVV10, with Bader's analysis of the density", "program": "our DFT code", "known_error": "In our tests on over 100 crystals, our DFT code's and VASP's mean charges of an element differed by 0.01 e in the median, and by about 0.3 e at most, in perchlorates, where our DFT code's match a calculation with all the electrons."}, "notes": ["Sites are numbered by element in the order of the structure's list, and are given only where an element's atoms differ by 0.05 e or more.", "A Bader charge is not an oxidation state: in a salt it's usually smaller, and in an alloy it also counts how the atoms share the space.", "Our own script averages the atoms' charges, and gives any maximum of the density on a bond between two like atoms of a non-metal or metalloid to those atoms.", "The remaining notes are on the crystal's structure and ground state.", "The gap of a halide in r²SCAN+rVV10 is typically 25 to 35% too narrow, by our tests."], "values": {"mean_charges_e": {"Cs": 0.87, "Cd": 1.07, "In": 1.53, "Br": -0.57}, "charges_of_unlike_sites_e": {"Br1": -0.59, "Br2": -0.54, "Br3": -0.53, "Br4": -0.6}, "mean_basin_volumes_Å3": {"Cs": 40.2, "Cd": 18.9, "In": 15.1, "Br": 37.5}}, "structure": {"cell": {"a": 6.629, "b": 6.939, "c": 9.189, "alpha": 76.39, "beta": 79.66, "gamma": 83.41}, "sites": [["Cs", "1a", 0, 0, 0], ["Cd", "2i", 0.4937, 0.4992, 0.2186], ["In", "1g", 0, 0.5, 0.5], ["Br", "2i", 0.1048, 0.5618, 0.7657], ["Br", "2i", 0.2366, 0.7807, 0.3298], ["Br", "2i", 0.3181, 0.2395, 0.4782], ["Br", "2i", 0.4572, 0.2324, 0.0586]], "relaxed_in": "r²SCAN+rVV10", "starting_structure": "a calculated one from the Alexandria database"}, "ground_state": {"method": "r²SCAN+rVV10", "program": "our DFT code", "energy_above_hull_meV_per_atom": 51, "magnetic_order": "none"}, "notes_on_the_results": {"notes": ["The basins leave out 2% of the cell, where the density is under 0.001 electrons per bohr³."]}, "run_times": {"this_property": ["Our DFT code, r²SCAN+rVV10 single point with Bader charges (12 atoms, 120 k-points): 23 s on 16 vCPUs (Intel Xeon)."]}}